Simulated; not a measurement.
{"formula": "C15H15Hf", "space_group": "P6_3/m", "property": "magnetic ground state among collinear orders", "method": {"name": "r²SCAN+rVV10", "program": "dft", "known_error": "On insulators without a U in our tests, it told rightly whether a magnet has a net moment or is an antiferromagnet in 124 of 135, missed measured ordered moments by 0.4 μB on average, and gave an order to 9 of 22 that really have none. Its competing phases and elements may have used any of our builds. Put on one zero, their energies agreed within 0.13 meV per atom in nine of ten, but about one magnetic run in fifty ended in another state."}, "notes": ["The moments are spins alone, and a site's is that within a sphere whose radius is about 0.4 of its atom's shortest bond.", "The values with spin–orbit coupling rest on a further run, with no atom moved and the spins started along c. All the others leave it out.", "Without a U, the gap in r²SCAN+rVV10 of a compound with moments on an open d shell can be several times too narrow."], "caution": "Some of these results are doubtful; see the notes after them.", "values": {"magnetic_order": "ferromagnetic", "kind_of_order_is_decided_in_this_method": false, "net_moment_μB_per_formula_unit": 1.0, "magnetisation_T": 0.043, "site_moments_μB": {"Hf": 0.34}, "with_spin_orbit": {"sizes_of_spin_moments_μB": {"Hf": 0.34}, "net_spin_moment_μB_per_formula_unit": 1.0}, "without_it_on_the_same_k_points": {"sizes_of_spin_moments_μB": {"Hf": 0.34}, "net_spin_moment_μB_per_formula_unit": 1.0}, "list_of_orders": [{"order": "spins opposed in 1/3 of the Hf–Hf pairs at 6.76 Å", "energy_meV_per_magnetic_atom": -0.2}, {"order": "spins opposed in half of the Hf–Hf pairs at 6.76 Å", "energy_meV_per_magnetic_atom": -0.1}, {"order": "spins opposed in 2/3 of the Hf–Hf pairs at 6.76 Å", "energy_meV_per_magnetic_atom": -0.1}, {"order": "parallel spins", "energy_meV_per_magnetic_atom": 0}, {"order": "spins opposed in all of the Hf–Hf pairs at 6.76 Å", "energy_meV_per_magnetic_atom": 0.1}]}, "structure": {"cell": {"a": 7.884, "c": 9.983}, "sites": [["Hf", "2c", "1/3", "2/3", 0.25], ["C", "6h", 0.121, 0.2948, 0.25], ["C", "12i", 0.0218, 0.4369, 0.6797], ["C", "12i", 0.1044, 0.7581, 0.1353], ["H", "6h", 0.2657, 0.036, 0.25], ["H", "12i", 0.0994, 0.5637, 0.6159], ["H", "12i", 0.1314, 0.8077, 0.0326]], "relaxed_in": "r²SCAN+rVV10", "starting_structure": "a measured one from the Crystallography Open Database"}, "ground_state": {"method": "r²SCAN+rVV10", "program": "dft", "energy_above_hull_meV_per_atom": 200}, "notes_on_the_results": {"notes": ["By their coarse meshes of k-points, the list's energies can be several meV off.", "The lowest orders that were compared lie within 1 meV per magnetic atom of each other, so in this method the crystal would order only below about 10 K, if at all, unless other pairs of spins couple more strongly.", "Its volume ends 5% smaller than in the measured structure from which it began. The calculation leaves out thermal and zero-point expansion.", "The magnetic order is undecided, since the lowest states are too close to rank with confidence. One of them has opposed spins and no net moment, and the values are for another.", "No state is clearly lower than this one, of those found from six collinear starts. The list's distances and energies, per Hf, are from rougher runs with fewer k-points, on the structure relaxed from parallel spins. With the full k-points, and relaxed only where that promised a gain, the best other state lies 0.2 meV per Hf lower. That is so slight that parallel spins are shown by convention. The gap depends on the order: in r²SCAN+rVV10 and on the same k-points, another state, with opposed spins and no net moment, has a gap that is 0.08 eV wider. The list leaves out the state without moments, which lies at +420."]}}